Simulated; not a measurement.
{"formula": "BaGaF5", "space_group": "C2/c", "property": "electric field gradients and quadrupole couplings", "method": {"name": "r²SCAN", "program": "dft", "known_error": "In our tests on 74 crystals, 83 quadrupole couplings of various elements lay typically 10% from the measured ones, and within 25% four times in five, though small ones can be far off."}, "notes": ["The gradients are for atoms at rest. Vzz is the tensor's principal value of largest size. A coupling is the size of eQVzz/h, for the isotope's tabulated quadrupole moment Q (Stone, IAEA, INDC(NDS)-0833, 2021). A site's number counts its element's sites in the structure's order.", "The remaining notes are on the crystal's structure and ground state.", "The gap of a halide in r²SCAN is typically 25 to 35% too narrow, by our tests."], "caution": "The crystal's structure or ground state is in some doubt; see the notes after the results.", "structure": {"cell": {"a": 9.609, "b": 6.999, "c": 7.968, "beta": 114.62}, "sites": [["Ba", "4e", 0, 0.4522, 0.25], ["Ga", "4a", 0, 0, 0], ["F", "4e", 0, 0.0543, 0.25], ["F", "8f", 0.0187, 0.2666, 0.9753], ["F", "8f", 0.2084, 0.0256, 0.6073]], "relaxed_in": "r²SCAN", "starting_structure": "a guess, made by putting other elements into a structure that a learned potential had relaxed, and scaling its cell"}, "values": {"sites": {"Ba": {"Vzz_1e21_V_per_m2": 2.69, "asymmetry": 0.76, "isotope": "137Ba", "quadrupole_coupling_size_MHz": 15.4, "highest_NQR_line_MHz": 8.39}, "Ga": {"Vzz_1e21_V_per_m2": 9.5, "asymmetry": 0.76, "Vzz_axis": "towards a neighbouring F", "isotope": "69Ga", "quadrupole_coupling_size_MHz": 39.3, "highest_NQR_line_MHz": 21.4}, "F1": {"Vzz_1e21_V_per_m2": 12.0, "asymmetry": 0.32}, "F2": {"Vzz_1e21_V_per_m2": 8.95, "asymmetry": 0.27}, "F3": {"Vzz_1e21_V_per_m2": 10.9, "asymmetry": 0.08}}}, "ground_state": {"method": "r²SCAN", "program": "dft", "energy_above_hull_meV_per_atom": 82, "magnetic_order": "none"}, "notes_on_the_results": {"notes": ["By Löwdin's projections, Ga's p orbital along the axis of Vzz holds 0.35 electrons, and the two across it 0.37 each on average. These counts move charge from anions to cations, so they compare only between sites with like neighbours, and to about 0.03 electron. In our tests an imbalance of under 0.2 electron followed the gradient poorly.", "The remaining notes are on the crystal's structure and ground state.", "Started from a learned potential's guess instead, DFT relaxes the crystal into another form, with space group C2/c and 14.34 Å³ per atom, which is 4 meV per atom lower.", "The crystal lies 82 meV per atom above another structure of this formula, a measured one (COD 1529817) in space group P2_12_12_1."]}, "run_times": {"this_property": ["r²SCAN single point with electric field gradients (14 atoms, 189 k-points): 5 s on 16 vCPUs (AMD EPYC).", "r²SCAN single point (14 atoms, 189 k-points): 7 s on 16 vCPUs (AMD EPYC).", "Together these used 3.2 vCPU-minutes."]}}